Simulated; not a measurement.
{"property": "charge levels of a point defect", "host": "bulk hexagonal BN", "formula": "BN", "space_group": "P6_3/mmc", "defect": "B on a site of N", "symbol": "B_N", "method": "The defects' values and the gaps are calculated by DFT, and not measured. The main ones are the hybrid HSE06's, with PBE0's and r²SCAN's beside them where those were obtained. The program is the DFT code, a plane-wave PAW code, at 420 eV, with one mean-value k-point in each supercell. In every functional the cell is held at the measured lattice, and the host's sites and the distances between them are r²SCAN's. At each charge r²SCAN relaxed many starts in the small cell (sites, bonds made or broken, spins and random moves), and the best of those in the main cell. HSE06 then relaxed the best few at the charges that might be stable, with further starts where a carrier might settle on one atom. PBE0, whose gap is wider, relaxed HSE06's lowest states again. Charged cells have Kumagai and Oba's correction (Phys. Rev. B 89, 195205), by our own code, with the static permittivity. Band edges are the perfect crystal's in the same functional, a hybrid's from a coarse mesh plus r²SCAN's change to a fine one, and they aren't shifted to the measured gap. As a check of the size, r²SCAN's lowest structures were relaxed again in the large cell. There is no spin–orbit coupling, dispersion term or vibrational energy. Each run's spin is collinear and fixed. Open shells with no net spin were tried only on dangling bonds in a covalent crystal, or where some moments had turned over by themselves. Holes on separate anions were mostly tried only with parallel spins, so their net spin is undecided.", "known_error": "Against 60 measured levels of pairs, most of them in Si and none a deep one in an oxide, this method's HSE06 missed by 0.09 eV on average and by at most 0.42, so close levels or spins may be in the wrong order, and 14 of the 60 came out metastable or at or beyond a band's edge. Against 18 measured binding energies HSE06 missed by 0.21 eV on average and by at most 0.74, nearly always binding too strongly. Other functionals' values weren't checked against measurements. Levels in wide-gap oxides and nitrides are probably less sure, since they move with the share of exact exchange. The large cell moved about 95% of r²SCAN's levels and bindings by 0.09 eV or less, though it tends to move a layered host's further. Searching 61 defects again, with three times the random moves, found a lower state in HSE06 for 5 of them, by 0.2 to 0.5 eV, and at 7 of 183 stable charges.", "definitions": "Each charge has the lowest sites, shape and spin that were found for it, so a level may join states on unlike sites. Levels are thermodynamic. Stable charges, structures and unlabelled values are HSE06's. A level at or just beyond an edge is of a localised state, and may lie inside the real gap, above all where HSE06's is too narrow. Another functional's values are for the same charges, from its own valence band, and may lie outside its own gap. They're left out where no such state was obtained in it, or its lowest isn't counted. A state isn't counted if a carrier has over 30% of its weight spread on the far half of the atoms, so shallow, hydrogen-like levels are missing, and such a donor or acceptor shows as charged across the gap. Nor is one in which the host breaks down at an extreme charge, by joining its anions with more holes than the parts bring or by further atoms leaving their sites, though most that have a milder charge's shape do count, as do most pairs with v_O at +2. Such states weren't searched in full. A state's energy is its cell's less the perfect cell's, with its electrons exchanged at the valence band's top and no reservoir for its atoms. Its nearest atoms are in Å from its middle. An atom's moment is the spin in its share of the cell, which can be a neighbour's dangling bond's. A small v is a vacancy.", "notes_with_values_in_HSE06_unless_they_name_another_method": ["Some of these results are doubtful; see the notes after them."], "band_gap_eV": {"HSE06": 5.55, "PBE0": 6.3, "r2SCAN": 4.79}, "stable_charges_in_HSE06": [1, 0, -1, -2], "charge_transition_levels": [{"transition": "(+1/0)", "above_valence_band_eV": {"HSE06": 0.59, "PBE0": 0.96, "r2SCAN": 0.28, "r2SCAN_in_the_large_cell": 0.26}, "below_conduction_band_in_HSE06_eV": 4.96}, {"transition": "(0/-1)", "above_valence_band_eV": {"HSE06": 3.37, "PBE0": 3.75, "r2SCAN": 2.74, "r2SCAN_in_the_large_cell": 2.78}, "below_conduction_band_in_HSE06_eV": 2.18}, {"transition": "(-1/-2)", "above_valence_band_eV": {"HSE06": 4.65, "PBE0": 5.03, "r2SCAN": 4.09, "r2SCAN_in_the_large_cell": 4.06}, "below_conduction_band_in_HSE06_eV": 0.9}], "states": [{"method": "HSE06", "charge": 4, "stable_for_fermi_levels_eV": null, "net_spin_μB": 0, "structure": "One B lies 0.97 Å from a 3-fold site of B, with 3 N at 1.52 to 1.55 Å and 1 B at 1.89 Å. A 3-fold site of N is empty, 1.88 Å from the B. Of the host's other atoms, these have drawn together: N–B from 3.33 to 1.52 Å.", "energy_eV": {"HSE06": 235.805}, "of_which_Kumagai_Oba_correction_eV": 5.35}, {"method": "HSE06", "charge": 3, "stable_for_fermi_levels_eV": null, "net_spin_μB": 1, "structure": "One B lies between the sites, with 2 N at 1.61 to 1.67 Å and 2 B at 1.83 to 2.05 Å. A 3-fold site of N is empty, 1.37 Å from the B. Of the host's other atoms, these have drawn together: N–B from 3.33 to 1.60 Å. Its largest moments, in μB, are 0.31 on B, 0.17 on B and 0.12 on B.", "energy_eV": {"HSE06": 235.556}, "of_which_Kumagai_Oba_correction_eV": 2.993}, {"method": "HSE06", "charge": 1, "stable_for_fermi_levels_eV": [0.0, 0.59], "net_spin_μB": 1, "structure": "One B lies between the sites, with 4 B at 1.69 to 2.16 Å and 1 N at 1.78 Å. A 3-fold site of N is empty, 1.26 Å from the B. Its largest moments, in μB, are 0.38 on B, 0.20 on B and 0.14 on B.", "energy_eV": {"HSE06": 234.357}, "of_which_Kumagai_Oba_correction_eV": 0.336, "nearest_atoms": ["B -0.22 0.14 0.57", "B 1.24 0.79 0.04", "B -0.17 -1.54 -0.15", "B -1.49 0.71 -0.43", "N -0.95 0.52 2.15"], "next_state_found": {"method": "HSE06", "higher_by_eV": {"HSE06": 0.04}, "net_spin_μB": 1, "structure": "One B lies 0.50 Å from a 3-fold site of N, with 3 B at 1.60 to 1.75 Å. Its largest moments, in μB, are 0.38 on B and 0.27 on B."}}, {"method": "HSE06", "charge": 0, "stable_for_fermi_levels_eV": [0.59, 3.37], "net_spin_μB": 0, "structure": "One B lies 0.31 Å from a 3-fold site of N, with 3 B at 1.60 Å.", "energy_eV": {"HSE06": 234.946}, "of_which_Kumagai_Oba_correction_eV": 0, "nearest_atoms": ["B 0.00 0.00 0.00", "B 0.00 -1.59 -0.15", "B -1.38 0.80 -0.15", "B 1.38 0.80 -0.15"]}, {"method": "HSE06", "charge": -1, "stable_for_fermi_levels_eV": [3.37, 4.65], "net_spin_μB": 1, "structure": "One B lies 0.47 Å from a 3-fold site of N, with 3 B at 1.57 Å. Its largest moments, in μB, are 0.43 on B, 0.10 on B, 0.10 on B and 0.10 on B.", "energy_eV": {"HSE06": 238.321}, "of_which_Kumagai_Oba_correction_eV": 0.349, "nearest_atoms": ["B 0.00 0.00 0.00", "B 0.00 -1.55 0.28", "B 1.34 0.77 0.29", "B -1.34 0.77 0.29"]}, {"method": "HSE06", "charge": -2, "stable_for_fermi_levels_eV": [4.65, 5.55], "net_spin_μB": 0, "structure": "One B lies 0.87 Å from a 3-fold site of N, with 4 B at 1.59 to 1.87 Å.", "energy_eV": {"HSE06": 242.968}, "of_which_Kumagai_Oba_correction_eV": 1.378, "nearest_atoms": ["B 0.00 0.00 0.00", "B 0.00 -1.49 0.56", "B 1.29 0.75 0.56", "B -1.29 0.75 0.56", "B 0.00 -0.02 -1.87"]}], "search": {"charges_tried": [-4, -3, -2, -1, 0, 1, 2, 3, 4], "r2SCAN_relaxations_in_the_small_cell": 394, "r2SCAN_relaxations_in_the_main_cell": 36, "HSE06_relaxations": 16}, "host_crystal": {"lattice": "measured (Wyckoff, Crystal Structures, volume 1, 1963), with the atoms relaxed in r²SCAN", "primitive_cell_Å": ["2.5040 0.0000 0.0000", "-1.2520 2.1685 0.0000", "0.0000 0.0000 6.6610"], "atoms_Å": ["B 0.0000 1.4457 1.6652", "B 1.2520 0.7228 4.9958", "N 0.0000 1.4457 4.9958", "N 1.2520 0.7228 1.6652"], "static_permittivity_in_r2SCAN_xx_yy_zz": [6.2, 6.2, 3.1], "supercells": {"small": {"atoms": 96, "nearest_image_Å": 10}, "main": {"atoms": 168, "nearest_image_Å": 12.8, "matrix": [[-2, 3, -1], [-2, 3, 1], [5, 3, -1]], "k_point": [0.23, 0.27, 0.25]}, "large": {"atoms": 344, "nearest_image_Å": 15.9}}}, "notes_on_the_results": {"notes_with_values_in_HSE06_unless_they_name_another_method": ["B_N(+1) has moved even the far atoms by 0.3 Å, so its energy may depend on the cell.", "B_N(+2) has a state in which atoms of the host have joined or left their sites to take the further holes, which isn't counted. It would lie under the less positive charges for a Fermi level below 0.08 eV."]}, "run_times": ["search of many r²SCAN relaxations, four at a time, in the small cell, 12 runs (96 atoms): 43 to 1,260 s each on 16 vCPUs (AMD EPYC).", "r²SCAN relaxation, in the main cell, 37 runs: 34 to 598 s each on 8 vCPUs (AMD EPYC).", "HSE06 band edges, in the primitive cell (4 atoms): 6 s on 32 vCPUs (AMD EPYC).", "r²SCAN band edges, in the primitive cell, 2 runs (4 atoms): 7 s each on 32 vCPUs (AMD EPYC).", "HSE06 relaxation, in the main cell, 17 runs: 5 to 11 s each on one H100.", "r²SCAN relaxation, in the large cell, 5 runs: 4 to 8 s each on one H100.", "PBE0 relaxation, in the main cell, 5 runs: 4 to 6 s each on one H100.", "PBE0 band edges, in the primitive cell (4 atoms): 7 s on 32 vCPUs (AMD EPYC)."]}